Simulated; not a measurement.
{"step": "Al(N(CH3)2)(Cp)* → Al(Cp)* + N(CH3)2*", "abbreviations": {"Cp": "cyclopentadienyl, C5H5"}, "face": "D0₂₃-ZrAl₃(110)", "about": "Part of a network of reactions for the thermal atomic layer deposition of ZrAl3 on itself. The slab was cut from the crystal at rev-vdW-DF2's lattice (a = 4.007, c = 17.296 Å), and is 8.6 Å thick, with its lowest 57% of atoms held and Al outermost. In rev-vdW-DF2 it had the lowest surface energy of 26 endings of 5 low-index faces that aren't polar, each in its smallest cell, at chemical potentials midway between those of the film's equilibria with its two neighbouring solids. In rev-vdW-DF2's tests of this slab with Cl, CO and an adatom, a finer k-mesh than the energies' moved an energy of adsorption by up to 0.03 eV (1.9%), a wider cell (where the site was the same) by 0.01 eV (0.7%), and more held layers by 0.05 eV (3.6%), where the percentages are of those energies' mean size. The film is taken to be this form of the crystal, though it may grow in another, or be amorphous.", "method": "Plane-wave PAW DFT in our DFT code. rev-vdW-DF2 made the structures and vibrations, from starts that learned potentials proposed, and r²SCAN+rVV10, optB88-vdW and RPBE are single points on those structures. optB88-vdW is close kin to rev-vdW-DF2, so their agreement shows little, and RPBE has no dispersion, so it binds large fragments too weakly. A star marks what is adsorbed. Each fragment is alone in its cell on a clean face, where a film that grows is crowded and rough. Energies are electronic, with no zero-point energy unless they say so. The slab is Al66Zr18, with its lowest 48 atoms held, in a cell of 1.47 nm² by 25 Å, with a dipole correction. Its k-mesh is 2×2 shifted for structures and 3×3 shifted for energies, which are extrapolated from a Gaussian smearing of 0.2 eV. Each energy had a search for lower electronic states. rev-vdW-DF2's also tested for a magnet, and the other methods have spin only where it found one. Wavenumbers are with the slab held still, so by the reduced mass the stretch of a bond to one of its atoms is too low, by up to about half where that atom is much the lighter. Reactants and products are each at their lowest found, and apart, from runs that aren't among those timed here. Atoms count as bonded within 1.22 times the sum of their covalent radii plus 0.1 Å, and hollows of different stacking aren't told apart.", "search": "The learned potential PET-MAD began 18 scans and 40 guesses with the bonds half made, and refined the lowest, which it also tried at 24 other places. Another learned potential climbed from 32 copies of the lowest tops. DFT tried 4 of the lowest paths, and a lower one may exist. Moves between sites and conformers are taken to be faster than the step. One calculator jumped between all these structures, which is the likely cause of any warning on its trajectory's energy.", "known_errors": ["Against 15 barriers of small molecules on Ru, Rh, Ir and NiAl, derived from measurements (three are those of functionals that match molecular beams, one of them RPBE), the mean absolute error was 0.41 eV (46% of the mean size) in rev-vdW-DF2, 0.50 (55%) in r²SCAN+rVV10, 0.35 (39%) in optB88-vdW and 0.16 (18%) in RPBE. On average rev-vdW-DF2 put the 7 from the gas 0.56 eV (77%) too low, the 5 splittings on the surface 0.29 eV (31%) too low and the 3 recombinations 0.28 eV (22%) too high. In rev-vdW-DF2, 29 differences between them of over 0.2 eV (0.87 on average) were 58% off, and 86% had the right sign. So rev-vdW-DF2 missed our pass mark (0.2 eV and 25%, with differences under 50% off and 85% right in sign). RPBE met it. Trends between faces are barely tested. No measured case had a halogen, a precursor or a large ligand, or was on Mo or a silicide.", "In all 26 whole reactions that were checked against tabulated enthalpies (of metal halides, carbonyls and RuO₄), all four methods put the way from the gaseous precursor to the film too far uphill, by a mean 1.6 to 1.9 eV a molecule (47% to 57% of the mean size). Their spread doesn't show this error, and how it's shared among the steps is unknown.", "A random 162 steps were searched again on PET-MAD alone, about three times as hard and from another seed. In rev-vdW-DF2 its top was over 0.1 eV lower (about 14% of a typical barrier) in 24, and that much higher in 11. Only 10 of the lower ones were converged saddles that lead to the products, and those were at most 0.5 eV lower.", "As a test of the program alone, VASP made r²SCAN+rVV10 single points on the same structures for 1099 steps of smaller fragments without spin. Its barriers differed from our DFT code's by a mean 0.004 eV (0.6% of their mean size), and by at most 0.03."], "outcome": "The top is a saddle that was converged on DFT's forces, with a negative curvature along its mode. DFT relaxations from its two sides gave the structures before and after it. Those could stop at 0.05 eV/Å, so either may be a shelf and no true minimum.", "top_above_the_reactants_eV": {"rev-vdW-DF2": 0.78, "r²SCAN+rVV10": 0.82, "optB88-vdW": 0.78, "RPBE": 0.62, "range": "0.20 eV, 27% of their mean size (0.04 eV without RPBE)"}, "reaction_energy_eV": {"rev-vdW-DF2": -0.12, "r²SCAN+rVV10": -0.18, "optB88-vdW": -0.07, "RPBE": -0.38, "range": "0.31 eV, 165% of their mean size (0.11 eV without RPBE)", "signs": "agree"}, "rates": {"about": "By transition-state theory, at kT/h over the highest in free energy of the top and the two sides, with no tunnelling, diffusion or count of equivalent paths. Where two fragments meet, a constant is per site, and is to be multiplied by both coverages. The adsorbate's atoms vibrate harmonically on a rigid slab, with imaginary modes and those under 50 cm⁻¹ raised to that, which understates the entropy of what is loosely bound.", "°C": [200, 300, 400], "forward": {"rev-vdW-DF2_zero_point_change_to_the_top_eV": -0.03, "rev-vdW-DF2_prefactor_over_the_top_at_300_°C_per_s": "2.3e+13", "log10_rate_constant_per_s": {"rev-vdW-DF2": [5.3, 6.8, 7.8], "r²SCAN+rVV10": [4.9, 6.4, 7.5], "optB88-vdW": [5.3, 6.8, 7.8], "RPBE": [7.0, 8.2, 9.0], "range": [2.1, 1.8, 1.5], "range_without_RPBE": [0.4, 0.4, 0.3]}}, "backward": {"rev-vdW-DF2_zero_point_change_to_the_top_eV": -0.04, "rev-vdW-DF2_prefactor_over_the_top_at_300_°C_per_s": "7.3e+12", "log10_rate_constant_per_s": {"rev-vdW-DF2": [3.7, 5.3, 6.5], "r²SCAN+rVV10": [2.7, 4.5, 5.7], "optB88-vdW": [4.3, 5.8, 6.9], "RPBE": [2.7, 4.5, 5.8], "range": [1.6, 1.3, 1.2], "range_without_RPBE": [1.6, 1.3, 1.2]}}}, "in_rev-vdW-DF2": {"apart": {"Al(N(CH3)2)(Cp)*": "Al to 4 Al and 1 Zr; N to 1 Al; C to 1 Al", "Al(Cp)*": "Al to 4 Al and 1 Zr", "N(CH3)2*": "N to 2 Al"}, "along_the_path": {"before": {"eV_against_the_top_on_the_structures_mesh": -0.72, "parting_Al1–N6_Å": 1.99, "bonded": "Al to 3 Al and 1 Zr; N to 1 Al"}, "top": {"eV_against_the_top_on_the_structures_mesh": 0.0, "parting_Al1–N6_Å": 3.06, "bonded": "Al to 4 Al and 1 Zr; N to 1 Al"}, "after": {"eV_against_the_top_on_the_structures_mesh": -0.74, "parting_Al1–N6_Å": 4.13, "bonded": "Al to 2 Al and 1 Zr; N to 2 Al"}}, "at_the_top": {"bonds_to_the_slab_Å": {"Al1–Zr(s)": [2.75], "Al1–Al(s)": [2.94, 2.95, 3.05, 3.17], "N6–Al(s)": [1.87]}, "own_bonds_Å": {"C2–N6": 1.45, "N6–C7": 1.45, "Al1–C11": 2.48, "Al1–C13": 2.47, "C11–C13": 1.42, "Al1–C15": 2.28, "C13–C15": 1.42, "Al1–C17": 2.18, "C15–C17": 1.43, "Al1–C19": 2.29, "C11–C19": 1.42, "C17–C19": 1.43}, "bader_charge_e": -0.76, "bader_charges_e": {"Al1": 0.83, "C2": 0.33, "N6": -1.37, "C7": 0.33, "C11": -0.15, "C13": -0.16, "C15": -0.23, "C17": -0.27, "C19": -0.24}, "work_function_eV": {"clean": 4.21, "with_it": 3.77}, "d_band_centre_of_the_bonded_atoms_when_clean_eV": 1.24, "largest_move_of_a_slab_atom_Å": 0.2, "wavenumbers_cm-1": "54i 28 49 59 70 113 134 136 149 172 186 190 222 244 285 306 420 497 583 592 768 770 794 832 836 857 876 936 997 1002 1040 1049 1052 1069 1111 1113 1141 1221 1242 1335 1341 1387 1410 1410 1414 1417 1422 1443 1460 2793 2832 2855 2860 2958 2983 3118 3131 3143 3145 3172", "structure_Å": "Al1 0.00 0.00 1.31; C2 3.56 -1.26 2.83; H3 3.39 -2.24 2.36; H4 3.13 -1.28 3.85; H5 4.66 -1.12 2.95; N6 2.97 -0.20 2.03; C7 3.17 1.10 2.65; H8 4.25 1.37 2.74; H9 2.67 1.90 2.07; H10 2.77 1.12 3.68; C11 -1.62 1.14 2.82; H12 -2.22 2.00 2.55; C13 -2.02 -0.22 2.73; H14 -2.99 -0.58 2.40; C15 -0.93 -1.04 3.12; H16 -0.92 -2.12 3.17; C17 0.16 -0.18 3.48; H18 1.12 -0.50 3.86; C19 -0.27 1.17 3.26; H20 0.33 2.06 3.44; Zr(s) 0.32 0.05 -1.41; Al(s) 2.80 -0.45 0.18; Al(s) 0.82 -2.51 0.00; Al(s) -2.33 0.61 -0.36; Al(s) -0.25 2.70 -0.33"}}, "run_times": ["a search for a fragment's poses with the learned potential PET-MAD (104 atoms): 1,023 s on 16 vCPUs (AMD EPYC).", "a search for a step's saddles with the learned potential PET-MAD (104 atoms): 1,573 s on 16 vCPUs (AMD EPYC).", "rev-vdW-DF2 search for a saddle and its ends in our DFT code, with the learned potential PET-MAD choosing the steps, 2 runs (104 atoms): 612 to 1,091 s each on 16 vCPUs (AMD EPYC, Intel Xeon).", "rev-vdW-DF2 relaxation of a slab in our DFT code (84 atoms): 34 s on 16 vCPUs (Intel Xeon).", "rev-vdW-DF2 single point on a slab in our DFT code, with a search for lower electronic states, 3 runs (84 to 104 atoms): 63 to 275 s each on 16 vCPUs (AMD EPYC, Intel Xeon).", "r²SCAN+rVV10 single point on a slab in our DFT code, with a search for lower electronic states, 2 runs (84 to 104 atoms): 99 to 119 s each on 16 vCPUs (AMD EPYC).", "optB88-vdW single point on a slab in our DFT code, with a search for lower electronic states, 2 runs (84 to 104 atoms): 54 to 56 s each on 16 vCPUs (AMD EPYC).", "RPBE single point on a slab in our DFT code, with a search for lower electronic states, 2 runs (84 to 104 atoms): 23 to 31 s each on 16 vCPUs (AMD EPYC).", "searches for saddles and their ends with a learned potential, and not DFT (104 atoms): 36 s on one shared H100.", "rev-vdW-DF2 force constants of an adsorbate by finite differences in our DFT code, 4 runs (104 atoms): 523 to 1,067 s each on 16 vCPUs (Intel Xeon)."]}